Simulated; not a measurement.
{"formula": "RbNiBr3", "space_group": "P6_3/mmc", "property": "surface energy and band edges", "of": {"face": "(1 0 -1 0)", "termination": "RbBr, with 2 Br at 1.05 Å beneath it as cut"}, "method": {"name": "r²SCAN+U+rVV10 (U = 2.4 eV on Ni) on a slab, with HSE06 for the band edges that are marked so", "program": "dft", "known_error": "Magnets with a gap are untested, and on ten faces of other crystals ionisation energies were on average 0.8 eV too low in r²SCAN and 0.4 eV off in HSE06, and up to 1.7 and 1.1 too low. No slab in those tests had a U."}, "notes": ["The slab was started in the crystal's magnetic order, and no other was tried at the face.", "The moments are sizes, for each element's outermost atoms, however deep those lie. Each is within a sphere whose radius is about 0.4 of its atom's shortest bond, so a change in that bond at the face changes the value by that alone.", "The cut breaks 17.8 Rb–Br (3.64 to 3.78 Å) bonds per nm², for the two new faces together.", "With a U, the d or f electrons at a face may have several states, and no other was sought.", "The slab is bare and stoichiometric. A learned potential (PET-OMat) chose its cut and starting positions, from which r²SCAN+U+rVV10 relaxed it, with its middle held. A reconstruction may have been missed.", "The remaining notes are on the crystal's structure and ground state.", "In our tests on five chlorides and bromides, the gap in r²SCAN with a U was up to 1.5 eV too narrow.", "r²SCAN+U+rVV10 can choose the wrong magnetic order, or give one to a crystal that really has none."], "structure": {"cell": {"a": 7.283, "c": 6.185}, "sites": [["Rb", "2c", "1/3", "2/3", 0.25], ["Ni", "2a", 0, 0, 0], ["Br", "6h", 0.8385, 0.677, 0.25]], "relaxed_in": "r²SCAN+U+rVV10 (U = 2.4 eV on Ni)", "starting_structure": "a measured one from the Crystallography Open Database", "slab": {"atoms": 40, "thickness_A": 25.2, "surface_cell": {"a": 6.18, "b": 7.28, "gamma": 90.0}}}, "values": {"surface_energy_J_per_m2": 0.2, "ionisation_energy_eV": 5.91, "electron_affinity_eV": 3.21, "ionisation_energy_hse06_eV": 6.33, "electron_affinity_hse06_eV": 2.7, "gap_at_face_eV": 2.7, "tensile_surface_stress_averaged_over_directions_N_per_m": 0.0, "outer_atoms_move_out_from_slab_middle_A": {"Br": 0.0, "Rb": -0.35}, "moment_within_spheres_of_topmost_atoms_μB": {"Ni": 1.63}, "their_moment_within_spheres_in_the_crystal_μB": {"Ni": 1.62}}, "ground_state": {"method": "r²SCAN+U+rVV10", "program": "dft", "energy_above_hull_meV_per_atom": 0, "magnetic_order": "antiferromagnetic"}, "run_times": {"this_property": ["The learned potential PET-OMat, first guess at the structure, which DFT may not use (20 atoms): 10 s on 4 vCPUs (AMD EPYC).", "The learned potential PET-OMat, screening and relaxations of candidate slabs, 4 runs: from 2.1 min (at most 96 atoms, 1 face) to 5.2 min (at most 96 atoms, 9 faces) on 16 vCPUs (AMD EPYC), summing to 15 min.", "r²SCAN+U+rVV10 relaxation in a fixed cell, 10 runs (spin-polarised, cell with vacuum): from 25 s (20 atoms, 9 k-points, 3 steps) to 5.5 min (100 atoms, 3 k-points, 8 steps) on 16 vCPUs (AMD EPYC), summing to 20 min.", "r²SCAN+U+rVV10 single point, 17 runs (spin-polarised): from 12 s (20 atoms, 24 k-points) to 6.6 min (100 atoms, 8 k-points, cell with vacuum) on 16 vCPUs (AMD EPYC), summing to 26 min.", "r²SCAN+U+rVV10 single point (20 atoms, 4 k-points, spin-polarised, cell with vacuum): 16 s on 4 vCPUs (AMD EPYC).", "r²SCAN+U+rVV10 single point with band energies, 5 runs (spin-polarised, cell with vacuum): from 67 s (40 atoms, 12 k-points, bands at 16 k-points) to 9.3 min (100 atoms, 8 k-points, bands at 11 k-points) on 16 vCPUs (AMD EPYC), summing to 24 min.", "r²SCAN+U+rVV10 single point with band energies (20 atoms, 18 k-points, bands at 1 k-point, spin-polarised): 20 s on 4 vCPUs (AMD EPYC).", "HSE06 single point with band energies (20 atoms, 18 k-points, bands at 4 k-points, spin-polarised): 35 s on 32 vCPUs (AMD EPYC).", "HSE06 single point, 5 runs (spin-polarised, cell with vacuum): from 39 s (20 atoms, 4 k-points) to 4.3 min (60 atoms, 2 k-points) on 16 vCPUs (AMD EPYC), summing to 12 min.", "Together these used 26 vCPU-hours.", "These runs were for 5 cuts of its faces together."]}}